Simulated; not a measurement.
{"formula": "KGaP2O7", "space_group": "P2_1/c", "property": "electric field gradients and quadrupole couplings", "method": {"name": "r²SCAN", "program": "dft", "known_error": "In our tests on 74 crystals, 83 quadrupole couplings of various elements lay typically 10% from the measured ones, and within 25% four times in five, though small ones can be far off."}, "notes": ["The gradients are for atoms at rest. Vzz is the tensor's principal value of largest size. A coupling is the size of eQVzz/h, for the isotope's tabulated quadrupole moment Q (Stone, IAEA, INDC(NDS)-0833, 2021). A site's number counts its element's sites in the structure's order.", "The remaining notes are on the crystal's structure and ground state.", "The gap in r²SCAN is typically 20 to 30% too narrow, by our tests."], "structure": {"cell": {"a": 7.328, "b": 9.856, "c": 8.182, "beta": 106.81}, "sites": [["K", "4e", 0.1753, 0.1788, 0.0544], ["Ga", "4e", 0.2368, 0.5999, 0.2608], ["P", "4e", 0.1311, 0.5966, 0.8316], ["P", "4e", 0.4408, 0.6358, 0.6915], ["O", "4e", 0.0055, 0.5058, 0.2785], ["O", "4e", 0.0811, 0.737, 0.7533], ["O", "4e", 0.1424, 0.592, 0.0163], ["O", "4e", 0.3196, 0.6049, 0.5122], ["O", "4e", 0.3386, 0.5573, 0.8149], ["O", "4e", 0.3586, 0.0781, 0.7652], ["O", "4e", 0.4526, 0.7148, 0.2434]], "relaxed_in": "r²SCAN", "starting_structure": "a calculated one from the Materials Project"}, "values": {"sites": {"K": {"Vzz_1e21_V_per_m2": -1.43, "asymmetry": 0.14, "isotope": "39K", "quadrupole_coupling_size_MHz": 2.08, "highest_NQR_line_MHz": 1.04}, "Ga": {"Vzz_1e21_V_per_m2": -1.04, "asymmetry": 0.38, "Vzz_axis": "at 89° to its shortest bond (to O)", "isotope": "69Ga", "quadrupole_coupling_size_MHz": 4.29, "highest_NQR_line_MHz": 2.2}, "P1": {"Vzz_1e21_V_per_m2": 5.01, "asymmetry": 0.12}, "P2": {"Vzz_1e21_V_per_m2": 5.04, "asymmetry": 0.14}, "O1": {"Vzz_1e21_V_per_m2": 9.92, "asymmetry": 0.34, "isotope": "17O", "quadrupole_coupling_size_MHz": 6.14, "highest_NQR_line_MHz": 1.8}, "O2": {"Vzz_1e21_V_per_m2": 9.22, "asymmetry": 0.45, "isotope": "17O", "quadrupole_coupling_size_MHz": 5.71, "highest_NQR_line_MHz": 1.65}, "O3": {"Vzz_1e21_V_per_m2": 11.4, "asymmetry": 0.2, "isotope": "17O", "quadrupole_coupling_size_MHz": 7.04, "highest_NQR_line_MHz": 2.09}, "O4": {"Vzz_1e21_V_per_m2": 11.1, "asymmetry": 0.12, "isotope": "17O", "quadrupole_coupling_size_MHz": 6.89, "highest_NQR_line_MHz": 2.06}, "O5": {"Vzz_1e21_V_per_m2": 12.6, "asymmetry": 0.56, "isotope": "17O", "quadrupole_coupling_size_MHz": 7.79, "highest_NQR_line_MHz": 2.22}, "O6": {"Vzz_1e21_V_per_m2": 10.1, "asymmetry": 0.39, "isotope": "17O", "quadrupole_coupling_size_MHz": 6.26, "highest_NQR_line_MHz": 1.83}, "O7": {"Vzz_1e21_V_per_m2": 10.1, "asymmetry": 0.43, "isotope": "17O", "quadrupole_coupling_size_MHz": 6.25, "highest_NQR_line_MHz": 1.81}}}, "ground_state": {"method": "r²SCAN", "program": "dft", "energy_above_hull_meV_per_atom": 0, "magnetic_order": "none"}, "notes_on_the_results": {"notes": ["By Löwdin's projections, Ga's p orbital along the axis of Vzz holds 0.42 electrons, and the two across it 0.42 each on average. These counts move charge from anions to cations, so they compare only between sites with like neighbours, and to about 0.03 electron. In our tests an imbalance of under 0.2 electron followed the gradient poorly."]}, "run_times": {"this_property": ["r²SCAN single point with electric field gradients (44 atoms, 72 k-points): 17 s on 16 vCPUs (AMD EPYC).", "r²SCAN single point (44 atoms, 72 k-points): 29 s on 16 vCPUs (AMD EPYC).", "Together these used 12 vCPU-minutes."]}}